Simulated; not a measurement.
{"formula": "Zr(PO4)F", "space_group": "C2/c", "property": "point defect", "of": {"defect": "Pm on Zr's site"}, "method": {"name": "r²SCAN supercell at one k-point, searched from several starting structures in PBEsol, corrected for its size, and set against HSE06's band edges, with the 4f electrons of Pm held in the core, as many as Pm³⁺ has", "program": "VASP 6.6.1, with our DFT code for the band edges and the permittivity, and pydefect 0.10.1 for the correction", "known_error": "This sort of defect wasn't checked systematically, but donors' levels deeper than 0.1 eV were 0.4 eV from measured ones on average, and anion vacancies' 0.6 eV; any level at which the 4f shell of Pm gains or loses an electron is missing, and so is any charge that needs one, and localised holes were up to 0.8 eV too deep; formation energies were 0.5 eV off for Schottky and Frenkel pairs, nearly all in halides, and a like calculation of neutral oxygen vacancies was 0.8 eV off."}, "notes": ["Charges from +1 to −1 were calculated, in a supercell of 70 atoms whose images lie 10.7 Å apart. There, at one mean-value k-point, away from Γ, VASP relaxed nine defect structures with PBEsol, and then, with r²SCAN, the best at each charge that the defect held. A relaxation stops, often at its first step in the second functional, once it is predicted to gain under 4 meV more in the first or 8 meV in the second, and that gain is counted. One that runs out of steps may have up to 50 meV left. The size correction (after Kumagai and Oba) uses a static permittivity of 7.9 to 10.6 by axis.", "The remaining notes are on the crystal's structure and ground state.", "The gap in r²SCAN is typically 20 to 30% too narrow, by our tests."], "caution": "Some of these results are doubtful; see the notes after them.", "values": {"host_band_gap_eV": 6.13, "stable_charges": [0, -1], "further_charges_may_be_stable": true, "transition_levels": [{"charges": "0/-1", "above_valence_band_eV": 1.79, "below_conduction_band_eV": 4.34, "kind": "hole localised at the defect"}], "formation_energy_with_fermi_level_at_valence_band_top_eV": {"0": 2.66, "-1": 4.46}, "formation_energy_with_fermi_level_in_mid_gap_eV": 1.39, "growth_for_these_energies": {"favours_the_defect": "most", "chemical_potentials_from_elements_at_0_K_eV": {"Pm": -9.74, "Zr": -9.36}, "in_equilibrium_with": ["the phases into which the crystal would decompose, in its place", "O₂ gas at 1000 K and 1 bar", "solid ZrF₄ from the Materials Project", "solid ZrP₂O₇ (structure by analogy)", "solid Zr₂O(PO₄)₂ from the Materials Project", "solid PmF₃ (structure by analogy)"]}, "unpaired_electrons_outside_4f_shells": {"0": 1, "-1": 0}, "capture_of_a_carrier": {"charge_before": 0, "captures": "electron", "zero_phonon_line_eV": 4.34, "relaxation_energy_eV": 1.47, "mean_phonon_energy_meV": 80, "huang_rhys_factor": 18.5, "classical_barrier_to_nonradiative_capture_eV": 1.39, "emission_peak_if_radiative_eV": 2.87, "emission_width_at_300_K_eV": 0.85}}, "structure": {"cell": {"a": 7.717, "b": 7.373, "c": 7.715, "beta": 117.81}, "sites": [["Zr", "4c", 0.25, 0.25, 0], ["P", "4e", 0, 0.1303, 0.25], ["O", "8f", 0.0978, 0.2494, 0.1585], ["O", "8f", 0.1553, 0.0084, 0.408], ["F", "4e", 0, 0.6632, 0.25]], "relaxed_in": "r²SCAN", "starting_structure": "a guess, made by putting other elements into another crystal's structure, and relaxing or resizing it with learned potentials"}, "ground_state": {"method": "r²SCAN", "program": "our DFT code", "energy_above_hull_meV_per_atom": 7, "magnetic_order": "none"}, "notes_on_the_results": {"notes": ["Aligned by the mean electrostatic potential, HSE06's valence-band top lies 0.80 eV below r²SCAN's, and its conduction-band bottom 0.42 eV above r²SCAN's, whose gap is 4.91 eV with the supercell's settings. Unless it is said below, a deep level stays put while those edges move, so its depth changes by that edge's shift.", "At the level (0/−1) the hole is localised on a single O (one with 1 P and 1 Pm neighbours). Its energy is taken from the orbital that it empties, in the distorted cell with that orbital filled, since r²SCAN would spread it out, and moves with the valence-band top from r²SCAN to HSE06. It isn't known whether the defect can turn positive, since no starting structure put a second hole into the first one's distortion.", "At a charge of −1, it has 4 O at 2.25 to 2.27 Å and 2 F at 2.29 Å, where Zr had 4 O at 2.05 Å and 2 F at 2.09 Å. At a charge of 0 the defect has the localised hole. 75% of its orbital is on one O, with 19% in all on two more O nearby. The first O's bond to P, of 1.51 Å, lengthens by 0.08 Å, and its bond to Pm, of 2.27 Å, lengthens by 0.29 Å.", "These energies put the crystal 7 meV per atom above its competing phases of other formulas, which is within the functional's error, so it is taken as level with them, which narrows the chemical potentials' range or fixes them.", "At a charge of 0 the defect can capture an electron from the conduction-band bottom, which frees 4.34 eV. The atoms then move, by 3.9 amu^½ Å in mass-weighted distance, and give 1.47 eV to phonons, so the emission peaks at 2.87 eV. Of that relaxation, 0.42 eV is the correction for the cell's size, mostly for the ions' polarisation beyond it. The motion and its forces are only those within the cell. By the forces that set off that motion, the phonons' mean energy is 80 meV, and so the Huang–Rhys factor is 18. That makes the band 0.81 eV wide at half its height in the cold, and 0.85 eV at 300 K. The two states' parabolas cross 1.4 eV up, which is the classical barrier to capture without light. Any error in HSE06's gap passes into these energies. Stiff modes rule the phonons' mean energy, so the Huang–Rhys factor is a lower bound. This isn't the light of a transition within Pm's own d or f shells, which wasn't calculated. The electron is taken from its band's edge, though by this method it first traps itself in this crystal, by 0.76 eV, which would lower the zero-phonon line by as much. In our tests in GaN, this method's emission peaks were 0.15 to 0.9 eV too low.", "At a charge of +1 at least one starting structure didn't settle, or rearranged the whole cell, and is left out. The 4f electrons of Pm are held in the core, so any band edge, level or trapping that they would bring is left out.", "By this method a hole also traps itself in the perfect crystal, by 0.98 eV, so no more than the rest of its depth binds it to the defect.", "F₂ and O₂ are taken as no richer than at 1000 K and 1 bar, and all else is at 0 K. With the Fermi level less than 1.68 eV below the conduction-band bottom its energy is below zero, so it would form until it had pushed the Fermi level back.", "Only the nearest neighbours are listed, so longer bonds may be left out. HSE06 often makes so wide a gap too narrow, by a few tenths of an eV or, in the widest, by over 2 eV, so levels may lie further from one edge or both than is given, and one just inside the true gap may be missed. The edges' error also passes into the formation energies of charged states, and of those with a shallow or localised carrier."]}, "run_times": {"this_property": ["Our DFT code, r²SCAN single point (14 atoms, 45 k-points): 8 s on 4 vCPUs (Intel Xeon).", "Our DFT code, HSE06 single point with band energies (14 atoms, 45 k-points, bands at 5 k-points): 53 s on 16 vCPUs (Intel Xeon).", "Our DFT code, r²SCAN single point with band energies (14 atoms, 96 k-points, bands at 4 k-points): 11 s on 4 vCPUs (Intel Xeon).", "Our DFT code, r²SCAN DFPT Γ-point phonons, permittivity and Born charges with their ground state (14 atoms, 45 k-points, further k-points of its own for the field's response): 35 s on 16 vCPUs (Intel Xeon).", "pydefect, finite-size charge corrections, 17 runs: 2 to 3 s each on 4 vCPUs, summing to 40 s.", "Its runs, timed or not, include those on the perfect crystal, and any on an element, but not those behind its hull of competing phases."]}}